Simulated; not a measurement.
{"formula": "Ta5NbC6", "space_group": "C2/m", "property": "orbital make-up of the electronic states", "method": {"name": "r²SCAN, with Löwdin's projections of the states", "program": "our DFT code", "known_error": "In our tests on 61 crystals, our DFT code and VASP agreed within 0.05 eV on a centre and 1 point on a share nine times in ten, but another choice of orbitals often changes a share by 10 to 60% of itself, and typically moves a centre by 0.1 eV, or by 0.3 for an early metal's d and 0.7 for a metal's p."}, "notes": ["Our DFT code projects the states on free atoms' orbitals, made orthogonal by Löwdin's method, and our own script averages over energy, so counts and shares are approximate.", "A shell's centre is the mean energy of the middle 80% of its filled states, over all its element's atoms, and its marks are the means around their 10% and 90% points. Its count includes its share of the bonds, so a formally empty shell has one too.", "Energies are from the Fermi level, and states are counted down to −17 eV. A shell may have gaps between its marks, so its centre is a mean and needn't be a level. Weight in a distant band can pull a mark far out, and the centre too.", "Densities of states are of both spins, and are converged to about 5%, except beside narrow peaks and in dips. Those at the Fermi level are averaged over about 0.1 eV, so beside a steep edge they take in its tail.", "The rest of the states lies in shells that aren't named, such as most elements' outer s, or in no orbital, as between the atoms. Most metals' empty p shells aren't projected on, so their neighbours' counts and shares take in part of that weight.", "These states are calculated without spin–orbit coupling, which would split Ta 5d."], "values": {"filled_shells": {"Ta 5d": {"electrons_per_atom": 3.7, "centre_eV": null, "lower_mark_eV": null, "upper_mark_eV": -1.2}, "Nb 4d": {"electrons_per_atom": 3.9, "centre_eV": null, "lower_mark_eV": null, "upper_mark_eV": -0.8}, "C 2p": {"electrons_per_atom": 3.4, "centre_eV": -4.96, "lower_mark_eV": -7.1, "upper_mark_eV": -2.1}}, "states_at_the_fermi_level_per_eV_per_atom": 0.28, "mean_states_per_eV_per_atom_in_ranges_from_the_fermi_level": {"−1.5 to 0 eV": 0.26, "−0.3 to 0 eV": 0.28, "0 to 0.3 eV": 0.32, "0 to 1.5 eV": 0.39}, "shares_at_the_fermi_level_percent": {"Ta 5d": 56, "C 2p": 23, "Nb 4d": 16, "the rest": 5}, "states_at_the_fermi_level_per_eV_per_atom_of_its_element": {"Ta 5d": 0.38, "Nb 4d": 0.54, "C 2p": 0.13}}, "structure": {"cell": {"a": 5.469, "b": 9.472, "c": 5.471, "beta": 109.49}, "sites": [["Ta", "2a", 0, 0, 0], ["Ta", "4g", 0, 0.3347, 0], ["Ta", "4h", 0, 0.1659, 0.5], ["Nb", "2d", 0, 0.5, 0.5], ["C", "4i", 0.2479, 0, 0.7518], ["C", "8j", 0.2481, 0.1683, 0.2485]], "relaxed_in": "r²SCAN", "starting_structure": "a calculated one from the Alexandria database"}, "ground_state": {"method": "r²SCAN", "program": "our DFT code", "energy_above_hull_meV_per_atom": 5, "magnetic_order": "none"}, "notes_on_the_results": {"notes": ["Part of Ta 5d lies far down, among the s bands, which pull its lower mark down to −11.2 eV, and can pull its centre too, which comes out at −5.22 eV, so neither is given as a value.", "Part of Nb 4d lies far down, among the s bands, which pull its lower mark down to −10.6 eV, and can pull its centre too, which comes out at −4.72 eV, so neither is given as a value.", "Within 1.5 eV of the Fermi level the density of states, per eV and atom and averaged over about 0.1 eV, is highest (0.50) at +1.40 eV. Within 1.5 eV of the Fermi level it is lowest (0.20) at the lower end of that range."]}, "run_times": {"this_property": ["Our DFT code, r²SCAN single point with density of states (12 atoms, 448 k-points, 2,925-point k-mesh for the density of states): 37 s on 16 vCPUs (AMD EPYC)."]}}